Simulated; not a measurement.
{"material": "amorphous SiO₂/largely crystalline HfO₂ with an oxide layer of 75% Ga and 25% Y", "family": "dipole layers between amorphous silica and largely crystalline hafnia", "design": {"dopant": "Ga", "codopant": "Y", "share": 25}, "added_cations_1e14_per_cm2": {"Ga": 5.44, "Y": 1.81}, "method": "Learned potentials made this structure. NEP89 quenched the two films, and PET-MAD relaxed them, and then, with every mass set to 25 u, melted the middle of the stack at 5000 K, held it at 3200 K for 4.5 ps, cooled it to 1400 K in 9 ps and then to 100 K, and relaxed it. r²SCAN at 500 eV (PAW, Γ point, dipole correction) then relaxed it for up to 12 steps, towards 0.12 eV/Å. Atoms tagged 0 stayed where the potentials put them, and those tagged 2 moved as one body. The undoped stacks' and crystalline oxides' values were calculated beforehand in the DFT code, with the same PAW files. A threshold shift is the vacuum step of a blank, which is the same stack with a layer of HfO₂, less this stack's.", "check_against_measurements": "This method missed its check: for six elements, differences between mean shifts were 0.32 V off, where 0.25 was allowed and predicting no change gives 0.44. That supports a large change's direction, and not its size. The other quantities are unchecked. No measured shift was compared for Ga. Measured with Y alone, in other stacks: −0.14 V for 0.1 nm of its oxide, and −0.22 V for 0.7 nm (Zheng et al., IEEE Transactions on Electron Devices, 2022).", "limits": "There is no silicon channel, gate metal or fixed charge, and the layer was put at the interface by hand. The potentials have no explicit long-range electrostatics. PET-MAD's energies favour large dipoles more than r²SCAN's do, so it probably exaggerates differences between layers. The slab's free faces can set its gap. The melt's height is fixed by an assumed volume for each oxide, which the added thickness mostly repeats.", "note": "This is one small glass. Its step scatters from glass to glass by 0.6 to 1.2 V, depending on the layer, so only the mean of many is a prediction. A state's shares are as the DFT code divides it among the atoms, and another division would give other shares.", "zero_of_the_shifts": "The blank only adds HfO₂ to HfO₂, which should shift nothing, yet its vacuum step lies 0.26 ± 0.05 V from that of the stack with no layer, for an unknown cause. So the zero of these shifts is unsure by about that much, and those from the blank were mostly more negative than the measured ones. This layer's mean shift is negative from the blank and positive from the stack with no layer, so the calculation doesn't show which way it moves a threshold.", "threshold_shift_of_all_cells_V": {"mean": -0.03, "standard_error": 0.063, "cells": 128, "mean_from_the_stack_with_no_layer": 0.234}, "r2SCAN": {"vacuum_step_hafnia_less_silica_eV": -2.027, "slab_gap_eV": 4.015, "highest_filled_state_shares": {"Si": 0.03, "O": 0.94, "Hf": 0.0, "Ga": 0.02, "Y": 0.01}, "lowest_empty_state_shares": {"Si": 0.0, "O": 0.39, "Hf": 0.61, "Ga": 0.0, "Y": 0.0}, "threshold_shift_V": 0.243, "largest_force_left_eV_per_angstrom": 0.069, "dopants": {"Ga": {"effective_coordination_number": 3.96, "oxygen_bond_angstrom": 1.845, "share_of_its_oxygens_on_Si": 0.58, "share_of_its_oxygens_on_Hf": 0.5}, "Y": {"effective_coordination_number": 4.88, "oxygen_bond_angstrom": 2.257, "share_of_its_oxygens_on_Si": 0.7, "share_of_its_oxygens_on_Hf": 0.4}}, "Si_O_Si_bridges": 36, "oxygens_on_one_Si": 24, "O_O_bonds": 0}, "structure_from_the_learned_potentials": {"cell_angstrom": [10.5, 10.5, 29.0], "elements": "Si Si Si O O Si O Si O O O O O Si O Si O Si O O O Si O O Si O O O O O Si Si Si O Si Si O Si O O O O Si O Si O O O O O Si Si O O O Si Si O O O Si O O Si O O O O O O O O O O Hf O Hf Hf Hf O O Hf O O O O O O Hf Hf O Hf Hf O O Hf Hf O O Hf Hf Hf O O O Hf O Hf O Hf Hf O O O O O Hf O O Hf O O O O O O O O O O Hf O O O O O Hf O O Hf O O O Hf O Ga Ga Ga O O O O Ga O Y O O O Ga O Ga O Y O", "tags": "01111111100001010101110111110010001100111110011111000000000100001001011121112222112112211221212212122121211122121112112211112121121122212122222111111111111111111111", "positions_angstrom": [[6.223, 4.49, 6.625], [6.012, 4.444, 9.728], [8.275, 2.571, 10.818], [4.264, 4.216, 13.284], [8.369, 7.267, 10.737], [1.06, 5.605, 10.937], [1.013, 4.808, 9.523], [8.973, 6.477, 12.1], [10.128, 5.394, 11.665], [4.187, 0.811, 5.975], [7.568, 8.087, 6.076], [6.368, 3.982, 8.153], [7.666, 4.291, 5.877], [4.493, 7.481, 13.333], [9.73, 7.758, 7.557], [4.847, 3.929, 14.798], [4.166, 2.169, 8.169], [7.733, 0.422, 13.954], [9.373, 4.705, 7.812], [8.557, 2.731, 12.404], [2.777, 0.259, 15.211], [1.497, 9.751, 15.529], [4.89, 8.663, 6.43], [1.929, 8.327, 16.096], [9.702, 6.323, 16.405], [6.328, 6.002, 10.01], [6.37, 1.142, 13.453], [6.469, 9.101, 10.527], [3.679, 10.112, 8.268], [10.27, 10.38, 7.285], [7.269, 10.331, 9.53], [9.988, 9.17, 8.299], [6.169, 7.696, 6.885], [6.127, 0.39, 8.45], [6.966, 7.478, 9.975], [3.95, 4.994, 11.883], [9.416, 6.224, 5.528], [9.2, 7.764, 6.023], [9.491, 3.116, 9.912], [2.344, 5.054, 11.751], [9.886, 5.866, 18.086], [1.163, 7.147, 10.619], [1.554, 8.698, 10.431], [8.571, 9.499, 8.976], [10.389, 3.931, 8.824], [9.571, 7.564, 13.095], [7.849, 1.067, 10.365], [6.962, 3.508, 10.616], [3.159, 8.711, 10.529], [7.073, 9.806, 15.028], [9.216, 4.729, 6.181], [3.746, 9.859, 6.648], [6.428, 7.874, 8.509], [5.076, 3.48, 6.02], [2.205, 9.547, 6.108], [0.645, 10.102, 5.952], [0.906, 2.618, 6.282], [0.977, 9.071, 8.919], [0.717, 1.18, 5.48], [4.559, 4.324, 10.508], [3.995, 2.358, 6.549], [5.842, 6.102, 6.587], [2.51, 2.918, 6.156], [4.596, 0.791, 8.931], [4.546, 0.774, 10.532], [0.59, 2.769, 7.902], [10.373, 3.712, 5.606], [0.79, 9.587, 11.521], [10.183, 8.895, 5.257], [3.051, 7.28, 14.012], [0.384, 9.968, 14.427], [4.637, 6.491, 12.059], [9.758, 4.643, 21.921], [8.078, 8.413, 20.201], [9.891, 1.545, 16.324], [1.128, 2.677, 16.139], [1.009, 0.508, 22.214], [6.258, 8.417, 23.311], [2.754, 3.17, 23.313], [6.258, 9.891, 21.922], [4.487, 3.325, 19.725], [9.632, 2.14, 19.589], [6.257, 1.918, 21.728], [2.54, 9.091, 18.803], [4.418, 0.788, 20.098], [4.506, 1.874, 23.686], [1.008, 1.879, 23.686], [10.072, 8.925, 18.834], [6.192, 2.118, 19.518], [9.757, 3.172, 23.314], [2.759, 9.893, 21.928], [9.719, 7.178, 19.69], [6.254, 3.169, 23.313], [8.26, 5.548, 16.228], [1.008, 7.127, 23.687], [9.761, 8.421, 23.315], [4.548, 10.023, 18.324], [2.758, 1.921, 21.728], [0.782, 0.062, 16.817], [4.507, 0.507, 22.213], [4.505, 5.755, 22.207], [6.416, 7.428, 19.599], [6.261, 7.167, 21.724], [4.739, 8.52, 19.683], [8.003, 1.874, 23.684], [3.599, 7.232, 15.939], [4.544, 5.968, 20.007], [2.776, 2.244, 19.562], [8.008, 7.124, 23.68], [1.007, 5.76, 22.21], [7.85, 4.735, 18.102], [1.004, 4.321, 23.74], [7.936, 0.735, 20.128], [2.824, 3.689, 17.875], [0.98, 0.782, 19.956], [4.506, 4.315, 23.734], [0.902, 4.249, 17.487], [1.108, 6.438, 20.047], [9.764, 1.923, 21.73], [2.758, 8.419, 23.313], [6.451, 3.841, 14.668], [4.351, 5.028, 15.946], [8.008, 3.274, 19.657], [9.202, 0.814, 18.056], [8.006, 4.316, 23.736], [0.856, 3.287, 19.408], [9.76, 9.893, 21.927], [8.008, 5.905, 19.916], [9.525, 3.273, 17.493], [6.257, 4.64, 21.921], [2.951, 7.323, 19.623], [6.213, 3.6, 17.91], [4.509, 7.122, 23.68], [2.756, 7.17, 21.726], [9.768, 7.173, 21.727], [3.095, 1.082, 17.9], [8.006, 5.755, 22.209], [9.335, 7.847, 16.219], [2.754, 4.643, 21.925], [8.007, 0.505, 22.213], [4.51, 9.564, 23.738], [8.006, 9.565, 23.739], [1.01, 9.569, 23.743], [4.558, 4.797, 18.184], [5.443, 7.24, 14.648], [10.137, 9.286, 12.891], [4.583, 9.572, 11.147], [1.012, 10.014, 18.579], [3.178, 6.404, 17.829], [8.606, 10.252, 12.815], [4.751, 9.067, 12.906], [8.602, 1.441, 14.934], [2.802, 1.875, 16.224], [5.983, 0.859, 18.03], [7.132, 7.861, 16.015], [4.287, 2.441, 15.306], [6.927, 8.835, 18.046], [7.778, 5.642, 12.799], [7.53, 3.928, 13.26], [6.265, 6.19, 17.941], [8.277, 9.816, 18.907], [0.542, 5.537, 15.957], [5.003, 0.114, 14.664], [4.605, 8.931, 16.542]]}, "structure_after_r2SCAN": {"cell_angstrom": [10.5, 10.5, 29.0], "elements": "Si Si Si O O Si O Si O O O O O Si O Si O Si O O O Si O O Si O O O O O Si Si Si O Si Si O Si O O O O Si O Si O O O O O Si Si O O O Si Si O O O Si O O Si O O O O O O O O O O Hf O Hf Hf Hf O O Hf O O O O O O Hf Hf O Hf Hf O O Hf Hf O O Hf Hf Hf O O O Hf O Hf O Hf Hf O O O O O Hf O O Hf O O O O O O O O O O Hf O O O O O Hf O O Hf O O O Hf O Ga Ga Ga O O O O Ga O Y O O O Ga O Ga O Y O", "tags": "01111111100001010101110111110010001100111110011111000000000100001001011121112222112112211221212212122121211122121112112211112121121122212122222111111111111111111111", "positions_angstrom": [[6.223, 4.49, 6.625], [6.052, 4.447, 9.704], [8.296, 2.582, 10.816], [4.234, 4.026, 13.081], [8.408, 7.304, 10.742], [1.053, 5.62, 10.897], [0.99, 4.879, 9.461], [9.048, 6.538, 12.09], [10.137, 5.395, 11.654], [4.187, 0.811, 5.975], [7.568, 8.087, 6.076], [6.368, 3.982, 8.153], [7.666, 4.291, 5.877], [4.453, 7.325, 13.162], [9.73, 7.758, 7.557], [4.844, 3.722, 14.565], [4.166, 2.169, 8.169], [7.71, 0.257, 13.739], [9.373, 4.705, 7.812], [8.614, 2.739, 12.392], [2.808, 0.062, 14.973], [1.534, 9.621, 15.392], [4.89, 8.663, 6.43], [1.872, 8.137, 15.832], [9.764, 6.027, 16.155], [6.41, 5.992, 10.002], [6.328, 0.91, 13.233], [6.498, 9.099, 10.517], [3.679, 10.112, 8.268], [10.27, 10.38, 7.285], [7.276, 10.342, 9.525], [9.988, 9.17, 8.299], [6.169, 7.696, 6.885], [6.127, 0.39, 8.45], [7.004, 7.484, 9.96], [3.935, 4.879, 11.732], [9.416, 6.224, 5.528], [9.2, 7.764, 6.023], [9.519, 3.121, 9.921], [2.336, 5.0, 11.645], [9.926, 5.538, 17.823], [1.133, 7.179, 10.661], [1.617, 8.693, 10.399], [8.571, 9.499, 8.976], [10.389, 3.931, 8.824], [9.72, 7.616, 13.047], [7.845, 1.101, 10.329], [6.999, 3.554, 10.65], [3.22, 8.609, 10.421], [7.116, 9.549, 14.754], [9.216, 4.729, 6.181], [3.746, 9.859, 6.648], [6.428, 7.874, 8.509], [5.076, 3.48, 6.02], [2.205, 9.547, 6.108], [0.645, 10.102, 5.952], [0.906, 2.618, 6.282], [0.977, 9.071, 8.919], [0.717, 1.18, 5.48], [4.559, 4.268, 10.352], [3.995, 2.358, 6.549], [5.842, 6.102, 6.587], [2.51, 2.918, 6.156], [4.596, 0.791, 8.931], [4.533, 0.744, 10.529], [0.59, 2.769, 7.902], [10.373, 3.712, 5.606], [0.992, 9.634, 11.547], [10.183, 8.895, 5.257], [2.998, 7.075, 13.794], [0.272, 10.062, 14.463], [4.659, 6.348, 11.905], [9.84, 4.349, 21.644], [8.137, 8.102, 19.896], [9.961, 1.192, 15.988], [1.161, 2.414, 15.826], [1.091, 0.214, 21.937], [6.34, 8.123, 23.034], [2.836, 2.876, 23.036], [6.34, 9.596, 21.644], [4.538, 3.039, 19.435], [9.698, 1.825, 19.265], [6.339, 1.624, 21.451], [2.629, 8.795, 18.591], [4.514, 0.497, 19.84], [4.588, 1.58, 23.409], [1.09, 1.584, 23.409], [10.15, 8.618, 18.6], [6.256, 1.835, 19.237], [9.84, 2.878, 23.036], [2.841, 9.599, 21.65], [9.78, 6.861, 19.413], [6.337, 2.875, 23.036], [8.393, 5.154, 15.909], [1.09, 6.832, 23.41], [9.843, 8.127, 23.038], [4.655, 9.717, 18.102], [2.84, 1.627, 21.45], [0.955, -0.105, 16.736], [4.589, 0.213, 21.936], [4.587, 5.461, 21.929], [6.476, 7.107, 19.313], [6.343, 6.873, 21.447], [4.812, 8.206, 19.455], [8.086, 1.58, 23.407], [3.533, 7.001, 15.717], [4.622, 5.667, 19.721], [2.85, 1.943, 19.287], [8.091, 6.83, 23.403], [1.089, 5.466, 21.933], [7.918, 4.405, 17.801], [1.086, 4.027, 23.462], [8.028, 0.43, 19.85], [2.894, 3.347, 17.544], [1.059, 0.485, 19.718], [4.588, 4.021, 23.457], [0.954, 3.939, 17.196], [1.17, 6.136, 19.784], [9.846, 1.629, 21.452], [2.84, 8.125, 23.036], [6.44, 3.711, 14.465], [4.327, 4.797, 15.714], [8.079, 2.965, 19.366], [9.233, 0.485, 17.739], [8.088, 4.022, 23.458], [0.946, 2.97, 19.121], [9.842, 9.599, 21.649], [8.067, 5.594, 19.64], [9.611, 2.938, 17.248], [6.339, 4.346, 21.644], [3.022, 7.02, 19.37], [6.263, 3.3, 17.635], [4.591, 6.828, 23.402], [2.838, 6.876, 21.449], [9.85, 6.878, 21.45], [3.247, 0.8, 17.645], [8.088, 5.461, 21.931], [9.319, 7.54, 16.07], [2.836, 4.349, 21.647], [8.089, 0.211, 21.936], [4.592, 9.27, 23.461], [8.088, 9.271, 23.462], [1.092, 9.275, 23.466], [4.613, 4.505, 17.89], [5.379, 7.02, 14.472], [10.213, 9.346, 12.788], [4.599, 9.521, 11.074], [1.091, 9.685, 18.403], [3.172, 6.101, 17.584], [8.656, 10.219, 12.583], [4.72, 8.914, 12.802], [8.503, 1.267, 14.774], [2.863, 1.692, 16.03], [6.073, 0.571, 17.762], [7.149, 7.607, 15.727], [4.335, 2.228, 15.075], [6.917, 8.562, 17.783], [7.869, 5.75, 12.885], [7.652, 4.003, 13.217], [6.342, 5.887, 17.634], [8.328, 9.515, 18.61], [0.657, 5.319, 15.727], [5.028, -0.076, 14.528], [4.571, 8.682, 16.317]]}, "run_times": ["melt and quench of 2 cells with the learned potential PET-MAD, 64 runs (164 atoms): 2,656 to 9,174 s each on 4 vCPUs (AMD EPYC, Intel Xeon).", "r²SCAN relaxation, 128 runs (164 atoms): 116 to 869 s each on 16 vCPUs (AMD EPYC, Intel Xeon).", "HSE06 single point, 4 runs (164 atoms): 796 to 1,583 s each on 16 vCPUs (Intel Xeon)."]}